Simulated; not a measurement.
{"material": "TaSe3", "space_group": "P2_1/m (11)", "method": "Plane-wave PAW DFT in our DFT code, on a perfect, fully ordered crystal, which may really be disordered, or stable only at another pressure or temperature. The main method, r²SCAN, relaxed it at 0 K within its space group, and searched its primitive cell for a lower electronic or magnetic state. Its Fermi surface is in r²SCAN, PBEsol, LAK (the meta-GGA of Lebeda, Aschebrock and Kümmel), HSE06 and r²SCAN with spin–orbit coupling, all from that structure and any moments, with no further search. Spin–orbit coupling is left out unless it's named. The interpolated bands were cut into sheets at a row of energies, for a thermal mean at 295 K, and Chambers's formula was summed over the electrons' semiclassical orbits on them, without magnetic breakdown. Except in any section on phonons, the scattering isn't calculated. Every state is assumed to have either the same mean free path λ or the same relaxation time, whose size then cancels from the weak-field Hall coefficient. The Hall tensors for assumed scattering in r²SCAN, PBEsol, LAK, HSE06 and r²SCAN with spin–orbit coupling, at 295 K, and any bands' parts of them, come instead from further runs, in which our own code summed the weak-field limit of Chambers's formula over the sheets' triangles, with no orbits. Those sheets were cut at the usual accuracy.", "definitions": "The Hall tensor R is that of E = (R B) × J, and is negative for electrons. Its mean is a third of its trace. The Hall density is 1/|eR|, from that mean, and counts the carriers only for a single round pocket. ρλ is the resistivity times an equal path, and its mean is that of the mean conductivity. The Hall mobility is the size of the mean R over the mean resistivity, so in an anisotropic metal it mixes directions. It's left out where the anisotropy is extreme, or puts it above the mobility for every choice of axes. The ballistic conductance is per area of the named plane. x lies along a, y in the plane of a and b, and z at right angles to both.", "tests": "Our tests, as shares of a Hall tensor's largest component (or of 0.5e-10 m³/C, if that is more), for assumed scattering: in the main method, finer meshes and sheets moved about 4,000 metals' tensors at 0 K by a median 0.3%, about one in 100 by over 10%, and the worst by 56%. Our own sum over the triangles stands in for the orbits where the usual sheets failed, where ρλ differs over tenfold between directions, or where the tensors at 0 and 295 K lie very far apart. In PBEsol, VASP with BoltzTraP2 repeated 131 cells of up to 8 atoms within a median 2.5% for equal paths and 5% for equal times, though a tenth were over about 20% off, and the worst 73%. The finer settings moved the mean transverse magnetoresistance at 100 T nm by a median 0.3% of itself and up to 20%, where it's over 0.001%. HSE06's k-mesh is twice as coarse as the others', and neither it nor the phonons' meshes were tested.", "lab_check": "Our Hall coefficients missed their lab check, which was fixed beforehand for equal paths. In 15 nonmagnetic compounds at room temperature, two of them silicides and none an aluminide, the main method's differed from the measured ones by a median 59%, with one sign wrong, and 5 of 14 elements' signs were wrong too. For equal times the compounds' differed by 57%, with no sign wrong. With the phonons' own scattering they differed by 39%, with no sign wrong, in the 14 that gave a value. Most of the measurements are of films or were read off figures, and three doubtful ones were left out. Other studies of three of our worst misses, which we looked for only afterwards, differ from those used by up to tenfold and lie nearer to ours, so these figures may overstate our errors up to twofold.", "series": ["The Se–Ta system: Hall coefficients"], "doubts": ["Dispersion may matter to its structure, and was left out, so any weakly bound layers or chains may lie too far apart.", "Some of these results are doubtful; see the notes after them."], "with_the_phonons'_scattering": "Its phonons weren't calculated, so its stability is unchecked too.", "Hall_coefficient_at_295_K_for_assumed_scattering_1e-10_m3_C": {"r²SCAN": {"equal_mean_free_paths": {"xx": 79.8, "xz": -13.8, "yy": 99.3, "zx": 12.9, "zz": -17.2, "mean": 53.9}, "equal_relaxation_times": {"xx": 26.9, "xz": -14.8, "yy": 29.2, "zx": 14.4, "zz": -56.7, "mean": -0.197}}, "PBEsol": {"equal_mean_free_paths": {"xx": 12.5, "xz": 3.86, "yy": 124.0, "zx": 6.45, "zz": -5.34, "mean": 43.8}, "equal_relaxation_times": {"xx": 1.56, "xz": -5.01, "yy": 82.2, "zx": -3.57, "zz": -10.1, "mean": 24.5}}, "LAK": {"equal_mean_free_paths": {"xx": 178.0, "xz": -17.5, "yy": 142.0, "zx": 37.2, "zz": -85.1, "mean": 78.2}, "equal_relaxation_times": {"xx": 43.1, "xz": -3.88, "yy": 3.14, "zx": 66.5, "zz": -205.0, "mean": -53.0}}, "HSE06": {"equal_mean_free_paths": {"xx": 574.0, "xz": -504.0, "yy": -719.0, "zx": 6.2, "zz": -573.0, "mean": -239.0}, "equal_relaxation_times": {"xx": 182.0, "xz": -328.0, "yy": -944.0, "zx": 98.3, "zz": -668.0, "mean": -477.0}}, "r²SCAN with spin–orbit coupling": {"equal_mean_free_paths": {"xx": 48.4, "xz": 41.4, "yy": 124.0, "zx": 67.0, "zz": -36.7, "mean": 45.3}, "equal_relaxation_times": {"xx": -39.4, "xz": 25.0, "yy": 52.7, "zx": 57.6, "zz": -137.0, "mean": -41.4}}}, "its_mean_for_equal_paths": {"sign": "The methods disagree on its sign.", "range_across_methods_1e-10_m3_C": 317.0, "as_percent_of_their_mean_size": 340.0, "equal_times_give_the_opposite_sign_in": ["r²SCAN", "LAK", "r²SCAN with spin–orbit coupling"]}, "from_that_mean": {"PBEsol": {"sign": "as of holes", "Hall_density_1e22_per_cm3": 0.142, "Hall_density_per_atom": 0.0325, "Hall_mobility_for_each_nm_of_path_cm2_V_s": 4.6}, "HSE06": {"sign": "as of electrons", "Hall_density_1e22_per_cm3": 0.0261, "Hall_density_per_atom": 0.00594, "Hall_mobility_for_each_nm_of_path_cm2_V_s": 3.3}}, "by_band_in_r²SCAN_for_equal_paths": {"about": "The bands near the Fermi level, upwards in energy, but for those with next to no part. Two that a screw axis sticks together on a face of the zone count as one.", "bands": [{"percent_of_the_conductivity": 57.9, "part_of_the_mean_Hall_coefficient_1e-10_m3_C": 111.0}, {"percent_of_the_conductivity": 42.1, "part_of_the_mean_Hall_coefficient_1e-10_m3_C": -56.8}]}, "magnetoresistance": {"about": "The rise of the resistivity in a field, in % and to no finer than 0.001, for equal paths. It depends only on the field times the path. A mean is over fields and currents along x, y and z. These values have no lab check.", "transverse_mean": {"r²SCAN": {"100 T nm": 3.6, "1000 T nm": 110.0}, "PBEsol": {"100 T nm": 3.7, "1000 T nm": 110.0}, "LAK": {"100 T nm": 2.9, "1000 T nm": 130.0}, "HSE06": {"100 T nm": 3.8, "1000 T nm": 150.0}, "r²SCAN with spin–orbit coupling": {"100 T nm": 3.9, "1000 T nm": 120.0}}, "longitudinal_mean": {"r²SCAN": {"100 T nm": 1.3, "1000 T nm": 22.0}, "PBEsol": {"100 T nm": 1.9, "1000 T nm": 35.0}, "LAK": {"100 T nm": 0.63, "1000 T nm": 13.0}, "HSE06": {"100 T nm": 0.66, "1000 T nm": 8.7}, "r²SCAN with spin–orbit coupling": {"100 T nm": 1.4, "1000 T nm": 25.0}}, "in_r²SCAN_at_100_T_nm": {"field along x": {"current along x": 2.2, "current along y": 4.7, "current along z": 4.9}, "field along y": {"current along x": 1.8, "current along y": 0.38, "current along z": 2.3}, "field along z": {"current along x": 3.9, "current along y": 4.1, "current along z": 1.4}}}, "Fermi_surface": {"r²SCAN": {"rho_lambda_1e-16_ohm_m2": {"xx": 284.0, "xz": -75.6, "yy": 75.5, "zx": -75.6, "zz": 267.0, "mean": 142.0}, "mean_speed_1e5_m_s": 2.57, "ballistic_conductance_1e15_S_m2": {"(001)": 0.0359, "(100)": 0.0377, "(010)": 0.0778, "(110)": 0.0743, "(101)": 0.0415, "(011)": 0.0749, "(111)": 0.0708}}, "PBEsol": {"rho_lambda_1e-16_ohm_m2": {"xx": 195.0, "xz": -20.4, "yy": 49.2, "zx": -20.4, "zz": 171.0, "mean": 95.3}, "mean_speed_1e5_m_s": 3.01, "ballistic_conductance_1e15_S_m2": {"(001)": 0.0518, "(100)": 0.0498, "(010)": 0.117, "(110)": 0.112, "(101)": 0.0546, "(011)": 0.113, "(111)": 0.107}}, "LAK": {"rho_lambda_1e-16_ohm_m2": {"xx": 415.0, "xz": -81.5, "yy": 151.0, "zx": -81.5, "zz": 381.0, "mean": 253.0}, "mean_speed_1e5_m_s": 2.13, "ballistic_conductance_1e15_S_m2": {"(001)": 0.0227, "(100)": 0.0236, "(010)": 0.0407, "(110)": 0.0389, "(101)": 0.0256, "(011)": 0.0394, "(111)": 0.0374}}, "HSE06": {"rho_lambda_1e-16_ohm_m2": {"xx": 1620.0, "xz": -723.0, "yy": 350.0, "zx": -723.0, "zz": 2130.0, "mean": 725.0}, "mean_speed_1e5_m_s": 2.29, "ballistic_conductance_1e15_S_m2": {"(001)": 0.00571, "(100)": 0.00721, "(010)": 0.0163, "(110)": 0.0155, "(101)": 0.0074, "(011)": 0.0155, "(111)": 0.0146}}, "r²SCAN with spin–orbit coupling": {"rho_lambda_1e-16_ohm_m2": {"xx": 342.0, "xz": -84.6, "yy": 110.0, "zx": -84.6, "zz": 318.0, "mean": 192.0}, "mean_speed_1e5_m_s": 2.0, "ballistic_conductance_1e15_S_m2": {"(001)": 0.0286, "(100)": 0.0295, "(010)": 0.0546, "(110)": 0.0526, "(101)": 0.0326, "(011)": 0.053, "(111)": 0.0507}}}, "at_0_K": {"Hall_coefficient_1e-10_m3_C": {"r²SCAN": {"equal_mean_free_paths": {"xx": 138.0, "xz": -25.4, "yy": 245.0, "zx": 32.0, "zz": -1.63, "mean": 127.0}, "equal_relaxation_times": {"xx": 71.2, "xz": -49.1, "zx": 17.4, "zz": -53.1, "mean": -2.0}}, "PBEsol": {"equal_mean_free_paths": {"xx": 8.27, "xz": 19.4, "yy": 174.0, "zx": 20.0, "zz": 1.93, "mean": 61.3}, "equal_relaxation_times": {"xx": -4.04, "xz": 0.652, "yy": 102.0, "zx": 0.571, "zz": -3.71, "mean": 31.5}}, "LAK": {"equal_mean_free_paths": {"xx": 438.0, "xz": -91.5, "yy": 576.0, "zx": 1.87, "zz": 49.2, "mean": 354.0}, "equal_relaxation_times": {"xx": 131.0, "xz": -48.7, "yy": 58.2, "zx": 86.5, "zz": -258.0, "mean": -22.9}}, "HSE06": {"equal_mean_free_paths": {"xx": 4430.0, "xz": -2190.0, "yy": -4260.0, "zx": 353.0, "zz": -1080.0, "mean": -302.0}, "equal_relaxation_times": {"xx": 2140.0, "xz": -1920.0, "yy": -5790.0, "zx": 437.0, "zz": -2370.0, "mean": -2010.0}}, "r²SCAN with spin–orbit coupling": {"equal_mean_free_paths": {"xx": 148.0, "xz": 136.0, "yy": 787.0, "zx": 217.0, "zz": -102.0, "mean": 277.0}, "equal_relaxation_times": {"xx": -103.0, "xz": 62.1, "yy": -152.0, "zx": 97.6, "zz": -231.0, "mean": -162.0}}}, "largest_change_of_a_component_with_finer_meshes_and_sheets_in_r²SCAN": {"equal_mean_free_paths": {"1e-10_m3_C": 3.1, "percent_of_the_largest_component": 1.3}, "equal_relaxation_times": {"1e-10_m3_C": 3.1, "percent_of_the_largest_component": 4.4}}}, "copper_calculated_likewise": {"Hall_coefficient_at_295_K_1e-10_m3_C": {"with_the_phonons'_scattering": {"r²SCAN": -0.399, "PBEsol": -0.389, "RPBE": -0.477}, "equal_mean_free_paths": {"r²SCAN": -0.357, "PBEsol": -0.358, "LAK": -0.35, "HSE06": -0.375}, "equal_relaxation_times": {"r²SCAN": -0.452, "PBEsol": -0.453, "LAK": -0.444, "HSE06": -0.472}}, "transverse_magnetoresistance_at_100_T_nm_percent": {"r²SCAN": 0.027, "PBEsol": 0.027, "LAK": 0.027, "HSE06": 0.028}}, "structure_in_r²SCAN": {"conventional_cell": {"lengths_A": [10.0991, 3.5298, 10.7583], "angles_deg": [90.0, 108.15, 90.0]}, "primitive_vectors_A": [[10.0991, 0.0, 0.0], [0.0, 3.5298, 0.0], [-3.3506, 0.0, 10.2232]], "fractional_sites": [["Ta", 0.0462, 0.25, 0.3327], ["Ta", 0.9538, 0.75, 0.6673], ["Ta", 0.3727, 0.25, 0.8091], ["Ta", 0.6273, 0.75, 0.1909], ["Se", 0.1177, 0.25, 0.6017], ["Se", 0.8823, 0.75, 0.3983], ["Se", 0.4291, 0.25, 0.0829], ["Se", 0.5709, 0.75, 0.9171], ["Se", 0.5836, 0.25, 0.3569], ["Se", 0.4164, 0.75, 0.6431], ["Se", 0.7466, 0.25, 0.6056], ["Se", 0.2534, 0.75, 0.3944], ["Se", 0.797, 0.25, 0.1338], ["Se", 0.203, 0.75, 0.8662], ["Se", 0.925, 0.25, 0.8363], ["Se", 0.075, 0.75, 0.1637]]}, "notes_on_the_results": {"doubts": ["In LAK, HSE06 and r²SCAN with spin–orbit coupling its Fermi surface is small, so a slight shift of its bands or slight doping could change these values greatly.", "The mean Hall coefficient's sign depends on the scattering: r²SCAN's for equal paths is the opposite of that for equal times, and so may be wrong.", "In r²SCAN its ρλ differs 4.7-fold between directions, so a polycrystal's Hall coefficient can lie far from this mean."]}, "run_times": ["r²SCAN relaxation of the crystal, with a search for lower electronic states, in our DFT code (16 atoms): 834 s on 32 vCPUs (Intel Xeon).", "r²SCAN Fermi sheets at 295 K, with their orbits in a magnetic field, in our DFT code (16 atoms): 183 s on 16 vCPUs (AMD EPYC).", "r²SCAN Fermi sheets at 0 K, with their orbits in a magnetic field, in our DFT code, 2 runs (16 atoms): 79 to 119 s each on 16 vCPUs (AMD EPYC, Intel Xeon).", "PBEsol Fermi sheets at 295 K, with their orbits in a magnetic field, in our DFT code (16 atoms): 181 s on 16 vCPUs (Intel Xeon).", "PBEsol Fermi sheets at 0 K, with their orbits in a magnetic field, in our DFT code (16 atoms): 120 s on 16 vCPUs (Intel Xeon).", "LAK Fermi sheets at 295 K, with their orbits in a magnetic field, in our DFT code (16 atoms): 167 s on 16 vCPUs (Intel Xeon).", "LAK Fermi sheets at 0 K, with their orbits in a magnetic field, in our DFT code (16 atoms): 80 s on 16 vCPUs (AMD EPYC).", "HSE06 Fermi sheets at 295 K, with their orbits in a magnetic field, in our DFT code (16 atoms): 439 s on 16 vCPUs (AMD EPYC 9755).", "HSE06 Fermi sheets at 0 K, with their orbits in a magnetic field, in our DFT code (16 atoms): 327 s on 16 vCPUs (Intel Xeon).", "r²SCAN with spin–orbit coupling Fermi sheets at 295 K, with their orbits in a magnetic field, in our DFT code (16 atoms): 784 s on 16 vCPUs (Intel Xeon).", "r²SCAN with spin–orbit coupling Fermi sheets at 0 K, with their orbits in a magnetic field, in our DFT code (16 atoms): 364 s on 16 vCPUs (Intel Xeon).", "r²SCAN Fermi sheets at 295 K, for the sum over their triangles, in our DFT code (16 atoms): 173 s on 16 vCPUs (AMD EPYC).", "PBEsol Fermi sheets at 295 K, for the sum over their triangles, in our DFT code (16 atoms): 552 s on 16 vCPUs (Intel Xeon).", "LAK Fermi sheets at 295 K, for the sum over their triangles, in our DFT code (16 atoms): 433 s on 16 vCPUs (Intel Xeon).", "HSE06 Fermi sheets at 295 K, for the sum over their triangles, in our DFT code (16 atoms): 896 s on 16 vCPUs (Intel Xeon).", "r²SCAN with spin–orbit coupling Fermi sheets at 295 K, for the sum over their triangles, in our DFT code, in which at least one calculation stopped for want of memory: 262 s on 16 vCPUs (AMD EPYC).", "r²SCAN with spin–orbit coupling Fermi sheets at 295 K, for the sum over their triangles, in our DFT code (16 atoms): 1,153 s on 32 vCPUs (Intel Xeon)."]}